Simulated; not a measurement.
{"subject": "A step of wet etching: the Si–C bond of SiF₃–C≡CH, attacked in water by H₃O⁺ (hydrolysis), with 3 further water molecules", "context": "The cluster is a free molecule that stands for one site of a low-k film, as made or after a plasma, with no lattice to hold it. The etchant is met in acid baths. Clusters and etchants are crossed systematically, so this needn't be a workable etch, and one step's rate isn't a film's etch rate.", "cluster_smiles": "C#[C:2][Si:1](F)(F)F", "etchant_smiles": "[OH3+:3]", "numbered_atoms": "1 is the centre, 2 leaves it, and 3 or an atom like it attacks. Protons on N, O, S and halogens are free to move, so the names are of the starting forms.", "total_charge": 1, "method": {"search": "A learned potential (OrbMol-v2), with a correction for the solvent that we fitted to DFT, searched at random for the complexes, intermediates and saddles, with protons passing directly or by way of the other molecules. It kept only paths on which the named etchant breaks the named bond, though a water may bind the centre too, and which leave the cluster's other bonds whole. So an attack by another of the molecules, on another bond or on a capping group may be faster. Most of that search ran on a quicker network that we taught to copy the potential, which then refined the lowest. All structures are closed shells, so no path by way of radicals, or of the solid's own electrons and holes, was searched.", "structures_and_vibrations": "B3LYP-D4 in PySCF, in a C-PCM continuum of water with SMD's radii (but at least 2 Å for metals), then converged the lowest candidates, followed each saddle downhill to both its ends by relaxations in short steps, and gave the vibrations, by differences of its forces. Its basis is def2-SVP on H to F, and def2-TZVP on heavier atoms without the main groups' f functions, with diffuse functions on N, chalcogens and halogens. Every structure, vibration and energy here is from DFT or beyond. ", "energies": "Final energies are single points by PySCF, in the def2-TZVPD basis with density fitting, in SMD's continuum of water at 25 °C, with SMD18's radii for Br and I and at least 2 Å for each metal. Elements past Kr have def2's scalar-relativistic core potentials, and there is no other relativity, no spin–orbit coupling and no counterpoise correction. The second continuum is C-PCM, with 1.2 times the van der Waals radii (1.32 Å for H, and at least 2.4 Å for metals) and no surface tensions. The values in a vacuum are on the same structures. There most ions with two or more negative charges don't bind their last electrons, which only the basis holds in. CCSD(T) is a composite estimate of its basis limit in a vacuum, with ωB97M-V's solvation energy added: Hartree–Fock in quadruple zeta, MP2's correlation extrapolated from triple and quadruple zeta (both by PySCF), and Psi4's DLPNO-CCSD(T) less its local MP2 in triple zeta, with its normal cut-offs, but for a tight one on pairs and looser ones on triples. The bases are jun-cc-pV(n+d)Z for H, B to F and Al to Cl, cc-pwCVnZ for the d block, and aug-cc-pwCVnZ less its highest diffuse shell for the heavier p block, with core potentials from Cu on. The d block's outer cores and the heavier p block's d shells are correlated, and other cores are frozen. On 14 small reactions of ours, the local approximation was 0.014 eV (0.6% of their mean size) from canonical CCSD(T) on average, and at most 0.04 eV (3%), and bound every complex a little too weakly.", "charges_and_bond_orders": "Charges, Wiberg's bond orders (both in intrinsic atomic orbitals) and frontier levels are ωB97M-V's in SMD. Atoms are numbered by their lines in that point's own structure, and angles are in degrees.", "free_energies": "A free energy adds to each method's energy the zero-point and thermal terms of a rigid rotor and harmonic oscillator, with Grimme's free-rotor entropy for soft modes, at 1 mol/L. Each state is the lowest arrangement that was found for it, with no symmetry number or entropy of conformers, so values are for one bond. Changes of conformer and of hydrogen bonds, the moves of protons away from an intermediate's centre or within the reactants' and products' complexes, and a metal's uptake of water are all taken to be fast.", "barriers_and_rates": "The barrier is the largest rise in free energy along the path, from the separate reactants, their complex, or any intermediate that is reached before that rise's top. B3LYP-D4, with estimated thermal terms, judges which minima off the path are so reached. But where such a minimum seemed deep enough to raise the barrier, and its way in lay within about 30 kJ/mol of that top, ωB97M-V at 25 °C settles it for all methods. Every method's barrier is along the path that is lowest by ωB97M-V, which needn't be its own lowest. Rates are Eyring's, with no tunnelling or recrossing. The continuum is that of pure water at 25 °C at every temperature, which is a rough stand-in for a hot or concentrated bath, and its own entropy is counted in the energy. Bringing molecules together costs a gas's entropy here, so a barrier from the separate reactants probably grows too fast with temperature, by roughly 15 kJ/mol in 100 K, and these rates give no reliable activation energy."}, "known_errors": "These calculations missed their check against measurements, in every method. On 31 measured rates of molecules in water, ωB97M-V's barriers are 13 kJ/mol (17%) off on average, which is over a hundredfold in rate. It orders 49 of 53 clearly different pairs of molecules' rates rightly, but its differences are about as far off as the measured ones are large. Against 19 etch rates of Si, Ge and their compounds, each taken as one site's barrier, it's 27 kJ/mol (30%) off, and orders only 16 of 21 clear pairs rightly, so it doesn't predict selectivities. Its 22 activation energies are 30 kJ/mol (51%) too low on average. No molecule tested an oxidation, fluoride's attack on Si, or any bond of Si or Ge but Si–O, and nothing tested HfO₂, ZrO₂, a low-k film or any III–V compound but AlN. H₃O⁺ has to stay beside the bond, and one of its own few waters attacks, so its barrier is probably higher than in a bath. Water's own path also runs in such a bath, so a barrier above water's doesn't mean that this etchant slows the step. In our own tests, three new searches in place of the one, with an earlier and less thorough way of following them up, moved 102 barriers by 4 kJ/mol (6%) on average, 13 of them by over 10, and by at most 26. Converging and vibrating the structures again in a triple-zeta basis on every atom moved 21 smaller cases' barriers by 1.2 kJ/mol (1.4%) on average, and by at most 4. The forces leave out the grid's response. Adding it, on a finer grid, moved 34 structures' free energies by 0.3 kJ/mol on average (0.4% of a typical barrier), and by at most 3.", "separate_reactants": {"about": "The zero of every level is the cluster alone at 1 mol/L, and the etchant together with its waters at 1 mol/L, each in the continuum.", "cluster": {"centre": "Si3", "centre's_charge": 2.06, "centre's_neighbours": [{"atoms": "Si3–C2", "group": "C(C), which leaves", "length_ang": 1.778, "bond_order": 0.79, "charge": -0.56}, {"atoms": "Si3–F4", "group": "F", "length_ang": 1.586, "bond_order": 0.67, "charge": -0.56, "hydrogen_bonds_accepted": 0, "angle_from_the_leaving_atom": 112}, {"atoms": "Si3–F5", "group": "F", "length_ang": 1.586, "bond_order": 0.67, "charge": -0.56, "hydrogen_bonds_accepted": 0, "angle_from_the_leaving_atom": 112}, {"atoms": "Si3–F6", "group": "F", "length_ang": 1.586, "bond_order": 0.67, "charge": -0.56, "hydrogen_bonds_accepted": 0, "angle_from_the_leaving_atom": 112}], "highest_filled_eV": -11.396, "lowest_empty_eV": 0.87}, "etchant_with_its_waters": {"molecules": "H₃O⁺ + 3 H₂O", "highest_filled_eV": -12.24, "imaginary_modes_counted_as_real_per_cm": ["30i"]}}, "mechanism": "associative: the centre takes a new group, and the bond breaks afterwards", "lowest_path_found": [{"point": "the reactants' complex", "molecules": "SiC₂HF₃ + H₃O⁺ + 3 H₂O", "free_energy_at_25_C_kJ_per_mol": {"ωB97M-V": 33.5, "PBE0-D3(BJ)": 34.7, "r²SCAN-D4": 32.4, "LC-ωPBE-D3(BJ)": 35.1, "CCSD(T)": 37.2, "ωB97M-V in C-PCM": 43.3}, "energy_without_thermal_terms_by_ωB97M-V_kJ_per_mol": -22.3, "centre": "Si3", "centre's_charge": 2.03, "centre's_neighbours": [{"atoms": "Si3–C2", "group": "C(C), which leaves", "length_ang": 1.783, "bond_order": 0.79, "charge": -0.55}, {"atoms": "Si3–F4", "group": "F", "length_ang": 1.585, "bond_order": 0.67, "charge": -0.56, "hydrogen_bonds_accepted": 0, "angle_from_the_leaving_atom": 115}, {"atoms": "Si3–F5", "group": "F", "length_ang": 1.586, "bond_order": 0.67, "charge": -0.56, "hydrogen_bonds_accepted": 0, "angle_from_the_leaving_atom": 114}, {"atoms": "Si3–F6", "group": "F", "length_ang": 1.596, "bond_order": 0.65, "charge": -0.57, "hydrogen_bonds_accepted": 0, "angle_from_the_leaving_atom": 108}], "imaginary_modes_counted_as_real_per_cm": ["14i"]}, {"point": "saddle 1", "what": "Between the two ends of its descents, Si3–O7 forms, H13 moves from O7 to O8 and H14 moves from O7 to O10.", "unstable_mode_per_cm": "349i", "that_mode_mostly_changes": ["O7–H14", "O10–H14"], "free_energy_at_25_C_kJ_per_mol": {"ωB97M-V": 84.1, "PBE0-D3(BJ)": 84.8, "r²SCAN-D4": 78.9, "LC-ωPBE-D3(BJ)": 80.4, "CCSD(T)": 96.2, "ωB97M-V in C-PCM": 118.7}, "energy_without_thermal_terms_by_ωB97M-V_kJ_per_mol": 30.2, "centre": "Si3", "centre's_charge": 1.94, "centre's_neighbours": [{"atoms": "Si3–C2", "group": "C(C), which leaves", "length_ang": 1.822, "bond_order": 0.75, "charge": -0.51}, {"atoms": "Si3–F4", "group": "F", "length_ang": 1.62, "bond_order": 0.62, "charge": -0.58, "hydrogen_bonds_accepted": 0, "angle_from_the_leaving_atom": 122}, {"atoms": "Si3–F5", "group": "F", "length_ang": 1.62, "bond_order": 0.62, "charge": -0.58, "hydrogen_bonds_accepted": 0, "angle_from_the_leaving_atom": 121}, {"atoms": "Si3–F6", "group": "F", "length_ang": 1.676, "bond_order": 0.53, "charge": -0.6, "hydrogen_bonds_accepted": 1, "angle_from_the_leaving_atom": 94}, {"atoms": "Si3–O7", "group": "OH", "length_ang": 1.898, "bond_order": 0.41, "charge": -0.72, "hydrogen_bonds_accepted": 2, "angle_from_the_leaving_atom": 87}], "other_changing_bonds": [{"atoms": "O7–H13", "length_ang": 1.447, "bond_order": 0.23}, {"atoms": "O7–H14", "length_ang": 1.276, "bond_order": 0.36}, {"atoms": "O8–H13", "length_ang": 1.062, "bond_order": 0.58}, {"atoms": "O10–H14", "length_ang": 1.155, "bond_order": 0.47}], "other_imaginary_modes_counted_as_real_per_cm": ["47i"]}, {"point": "intermediate 1", "what": "an adduct", "molecules": "SiC₂H₂OF₃⁻ + 2 H₃O⁺ + H₂O", "free_energy_at_25_C_kJ_per_mol": {"ωB97M-V": 51.5, "PBE0-D3(BJ)": 51.0, "r²SCAN-D4": 47.1, "LC-ωPBE-D3(BJ)": 49.1, "CCSD(T)": 64.8, "ωB97M-V in C-PCM": 78.4}, "energy_without_thermal_terms_by_ωB97M-V_kJ_per_mol": -23.1, "centre": "Si3", "centre's_charge": 1.93, "centre's_neighbours": [{"atoms": "Si3–C2", "group": "C(C), which leaves", "length_ang": 1.835, "bond_order": 0.73, "charge": -0.49}, {"atoms": "Si3–F4", "group": "F", "length_ang": 1.686, "bond_order": 0.52, "charge": -0.64, "hydrogen_bonds_accepted": 0, "angle_from_the_leaving_atom": 93}, {"atoms": "Si3–F5", "group": "F", "length_ang": 1.751, "bond_order": 0.43, "charge": -0.59, "hydrogen_bonds_accepted": 1, "angle_from_the_leaving_atom": 90}, {"atoms": "Si3–F6", "group": "F", "length_ang": 1.63, "bond_order": 0.61, "charge": -0.59, "hydrogen_bonds_accepted": 0, "angle_from_the_leaving_atom": 119}, {"atoms": "Si3–O9", "group": "OH", "length_ang": 1.685, "bond_order": 0.66, "charge": -0.83, "hydrogen_bonds_accepted": 1, "angle_from_the_leaving_atom": 122}]}, {"point": "saddle 2", "what": "Between the two ends of its descents, Si3–C2 breaks and H14 moves from O10 to C2.", "unstable_mode_per_cm": "578i", "that_mode_mostly_changes": ["O10–H14", "C2–H14"], "free_energy_at_25_C_kJ_per_mol": {"ωB97M-V": 126.0, "PBE0-D3(BJ)": 117.8, "r²SCAN-D4": 104.6, "LC-ωPBE-D3(BJ)": 127.2, "CCSD(T)": 143.5, "ωB97M-V in C-PCM": 142.7}, "energy_without_thermal_terms_by_ωB97M-V_kJ_per_mol": 69.6, "centre": "Si3", "centre's_charge": 2.01, "centre's_neighbours": [{"atoms": "Si3–C2", "group": "CH(C), which leaves", "length_ang": 2.081, "bond_order": 0.41, "charge": -0.51}, {"atoms": "Si3–F4", "group": "F", "length_ang": 1.619, "bond_order": 0.61, "charge": -0.59, "hydrogen_bonds_accepted": 0, "angle_from_the_leaving_atom": 90}, {"atoms": "Si3–F5", "group": "F", "length_ang": 1.623, "bond_order": 0.6, "charge": -0.58, "hydrogen_bonds_accepted": 0, "angle_from_the_leaving_atom": 87}, {"atoms": "Si3–F6", "group": "F", "length_ang": 1.663, "bond_order": 0.56, "charge": -0.62, "hydrogen_bonds_accepted": 0, "angle_from_the_leaving_atom": 178}, {"atoms": "Si3–O8", "group": "OH", "length_ang": 1.668, "bond_order": 0.68, "charge": -0.84, "hydrogen_bonds_accepted": 1, "angle_from_the_leaving_atom": 86}], "other_changing_bonds": [{"atoms": "C2–H14", "length_ang": 1.267, "bond_order": 0.51}, {"atoms": "O10–H14", "length_ang": 1.354, "bond_order": 0.29}]}, {"point": "the products' complex", "molecules": "SiHOF₃ + C₂H₂ + H₃O⁺ + 2 H₂O", "energy_without_thermal_terms_by_ωB97M-V_kJ_per_mol": -82.2, "centre": "Si3", "centre's_charge": 2.14, "centre's_neighbours": [{"atoms": "Si3–C2", "group": "CH(C), which leaves", "length_ang": 3.681, "bond_order": 0, "charge": -0.23}, {"atoms": "Si3–F4", "group": "F", "length_ang": 1.588, "bond_order": 0.66, "charge": -0.57, "hydrogen_bonds_accepted": 0}, {"atoms": "Si3–F5", "group": "F", "length_ang": 1.585, "bond_order": 0.66, "charge": -0.57, "hydrogen_bonds_accepted": 0}, {"atoms": "Si3–F6", "group": "F", "length_ang": 1.586, "bond_order": 0.66, "charge": -0.57, "hydrogen_bonds_accepted": 0}, {"atoms": "Si3–O8", "group": "OH", "length_ang": 1.591, "bond_order": 0.82, "charge": -0.91, "hydrogen_bonds_accepted": 1}]}], "barrier": {"range_over_the_methods_kJ_per_mol": 38.9, "that_range_as_percent_of_ωB97M-V's_barrier": 31, "by_ωB97M-V_it_runs": "from the separate reactants to saddle 2", "its_parts_by_ωB97M-V_kJ_per_mol": {"energy_in_a_vacuum": 170.9, "the_continuum": -101.4, "zero_point_energy": -0.6, "thermal_enthalpy": -5.1, "minus_T_times_entropy": 62.1}, "the_same_rise_by_the_structures'_B3LYP-D4_kJ_per_mol": 127.7}, "rates": [{"celsius": 25, "barrier_by_ωB97M-V_kJ_per_mol": 126.0, "log10_of_the_rate_per_second_with_1_mol_per_L_of_etchant": {"ωB97M-V": -9.3, "PBE0-D3(BJ)": -7.8, "r²SCAN-D4": -5.5, "LC-ωPBE-D3(BJ)": -9.5, "CCSD(T)": -12.4, "ωB97M-V in C-PCM": -12.2}, "log10_of_the_dilute_rate_constant_from_the_separate_reactants_by_ωB97M-V_L_per_mol_s": -9.3}, {"celsius": 80, "barrier_by_ωB97M-V_kJ_per_mol": 137.2, "log10_of_the_rate_per_second_with_1_mol_per_L_of_etchant": {"ωB97M-V": -7.4, "PBE0-D3(BJ)": -6.2, "r²SCAN-D4": -4.3, "LC-ωPBE-D3(BJ)": -7.6, "CCSD(T)": -10.0, "ωB97M-V in C-PCM": -9.9}}, {"celsius": 160, "barrier_by_ωB97M-V_kJ_per_mol": 153.5, "log10_of_the_rate_per_second_with_1_mol_per_L_of_etchant": {"ωB97M-V": -5.5, "PBE0-D3(BJ)": -4.6, "r²SCAN-D4": -3.0, "LC-ωPBE-D3(BJ)": -5.7, "CCSD(T)": -7.7, "ωB97M-V in C-PCM": -7.6}}], "another_path": {"mechanism": "associative: the centre takes a new group, and the bond breaks afterwards", "points": ["the reactants' complex", {"point": "saddle 3", "what": "Between the two ends of its descents, Si3–O7 forms, Si3–O10 forms and H17 moves from O7 to O9.", "unstable_mode_per_cm": "112i", "that_mode_mostly_changes": ["Si3–O7", "O7–H17"], "free_energy_at_25_C_kJ_per_mol": {"ωB97M-V": 73.5, "PBE0-D3(BJ)": 81.6, "r²SCAN-D4": 74.1, "LC-ωPBE-D3(BJ)": 73.6, "CCSD(T)": 90.2, "ωB97M-V in C-PCM": 95.9}, "energy_without_thermal_terms_by_ωB97M-V_kJ_per_mol": 8.9, "centre": "Si3", "centre's_charge": 1.92, "centre's_neighbours": [{"atoms": "Si3–C2", "group": "C(C), which leaves", "length_ang": 1.847, "bond_order": 0.72, "charge": -0.48}, {"atoms": "Si3–F4", "group": "F", "length_ang": 1.641, "bond_order": 0.58, "charge": -0.6, "hydrogen_bonds_accepted": 0, "angle_from_the_leaving_atom": 156}, {"atoms": "Si3–F5", "group": "F", "length_ang": 1.648, "bond_order": 0.56, "charge": -0.61, "hydrogen_bonds_accepted": 0, "angle_from_the_leaving_atom": 95}, {"atoms": "Si3–F6", "group": "F", "length_ang": 1.631, "bond_order": 0.59, "charge": -0.6, "hydrogen_bonds_accepted": 0, "angle_from_the_leaving_atom": 102}, {"atoms": "Si3–O7", "group": "OH₂", "length_ang": 2.411, "bond_order": 0.15, "charge": -0.64, "hydrogen_bonds_accepted": 1, "angle_from_the_leaving_atom": 80}, {"atoms": "Si3–O10", "group": "OH₂", "length_ang": 1.942, "bond_order": 0.36, "charge": -0.67, "hydrogen_bonds_accepted": 0, "angle_from_the_leaving_atom": 86}], "other_changing_bonds": [{"atoms": "O7–H17", "length_ang": 1.33, "bond_order": 0.31}, {"atoms": "O9–H17", "length_ang": 1.114, "bond_order": 0.51}]}, {"point": "intermediate 2", "what": "an adduct", "molecules": "SiC₂H₅O₂F₃ + H₃O⁺ + H₂O", "free_energy_at_25_C_kJ_per_mol": {"ωB97M-V": 53.5, "PBE0-D3(BJ)": 64.1, "r²SCAN-D4": 57.6, "LC-ωPBE-D3(BJ)": 54.3, "CCSD(T)": 67.9, "ωB97M-V in C-PCM": 79.2}, "energy_without_thermal_terms_by_ωB97M-V_kJ_per_mol": -26.3, "centre": "Si3", "centre's_charge": 1.88, "centre's_neighbours": [{"atoms": "Si3–C2", "group": "C(C), which leaves", "length_ang": 1.87, "bond_order": 0.7, "charge": -0.47}, {"atoms": "Si3–F4", "group": "F", "length_ang": 1.663, "bond_order": 0.54, "charge": -0.62, "hydrogen_bonds_accepted": 0, "angle_from_the_leaving_atom": 169}, {"atoms": "Si3–F5", "group": "F", "length_ang": 1.663, "bond_order": 0.55, "charge": -0.62, "hydrogen_bonds_accepted": 0, "angle_from_the_leaving_atom": 95}, {"atoms": "Si3–F6", "group": "F", "length_ang": 1.706, "bond_order": 0.49, "charge": -0.58, "hydrogen_bonds_accepted": 1, "angle_from_the_leaving_atom": 95}, {"atoms": "Si3–O7", "group": "OH₂", "length_ang": 1.942, "bond_order": 0.36, "charge": -0.67, "hydrogen_bonds_accepted": 0, "angle_from_the_leaving_atom": 88}, {"atoms": "Si3–O9", "group": "OH₂", "length_ang": 1.912, "bond_order": 0.39, "charge": -0.68, "hydrogen_bonds_accepted": 0, "angle_from_the_leaving_atom": 88}]}, {"point": "saddle 4", "what": "Between the two ends of its descents, Si3–C2 breaks, H14 moves from O7 to O8 and H17 moves from O9 to C2.", "unstable_mode_per_cm": "369i", "that_mode_mostly_changes": ["O9–H17", "C2–H17"], "free_energy_at_25_C_kJ_per_mol": {"ωB97M-V": 127.0, "PBE0-D3(BJ)": 128.2, "r²SCAN-D4": 109.3, "LC-ωPBE-D3(BJ)": 130.5, "CCSD(T)": 146.8, "ωB97M-V in C-PCM": 138.5}, "energy_without_thermal_terms_by_ωB97M-V_kJ_per_mol": 59.7, "centre": "Si3", "centre's_charge": 1.95, "centre's_neighbours": [{"atoms": "Si3–C2", "group": "CH(C), which leaves", "length_ang": 2.035, "bond_order": 0.45, "charge": -0.49}, {"atoms": "Si3–F4", "group": "F", "length_ang": 1.654, "bond_order": 0.54, "charge": -0.62, "hydrogen_bonds_accepted": 0, "angle_from_the_leaving_atom": 93}, {"atoms": "Si3–F5", "group": "F", "length_ang": 1.656, "bond_order": 0.55, "charge": -0.62, "hydrogen_bonds_accepted": 0, "angle_from_the_leaving_atom": 94}, {"atoms": "Si3–F6", "group": "F", "length_ang": 1.655, "bond_order": 0.56, "charge": -0.61, "hydrogen_bonds_accepted": 0, "angle_from_the_leaving_atom": 91}, {"atoms": "Si3–O7", "group": "OH₂", "length_ang": 1.844, "bond_order": 0.43, "charge": -0.69, "hydrogen_bonds_accepted": 0, "angle_from_the_leaving_atom": 89}, {"atoms": "Si3–O10", "group": "OH₂", "length_ang": 1.898, "bond_order": 0.39, "charge": -0.66, "hydrogen_bonds_accepted": 0, "angle_from_the_leaving_atom": 177}], "other_changing_bonds": [{"atoms": "C2–H17", "length_ang": 1.238, "bond_order": 0.55}, {"atoms": "O9–H17", "length_ang": 1.402, "bond_order": 0.26}]}, "the products' complex"], "barrier_at_25_C_kJ_per_mol": {"ωB97M-V": 127.0, "PBE0-D3(BJ)": 128.2, "r²SCAN-D4": 109.3, "LC-ωPBE-D3(BJ)": 130.5, "CCSD(T)": 146.8, "ωB97M-V in C-PCM": 138.5}}, "net_reaction": {"about": "That bond's reaction with the neutral reagent, between separate molecules in the continuum with no explicit water, each at 1 mol/L but for water, which is pure. Against eight measured equilibria, ωB97M-V's net reactions are 28 kJ/mol (109%) too favourable for the four in which HF replaces a borate's OH, and 6 (47%) off on average for the rest.", "smiles": "C#C[Si](F)(F)F + O >> C#C + O[Si](F)(F)F", "free_energy_at_25_C_kJ_per_mol": {"ωB97M-V": -74.2, "PBE0-D3(BJ)": -67.5, "r²SCAN-D4": -72.8, "LC-ωPBE-D3(BJ)": -72.9, "CCSD(T)": -73.4, "ωB97M-V in C-PCM": -79.1}, "energy_without_thermal_terms_by_ωB97M-V_kJ_per_mol": -66.1}, "other_saddles_or_held_points": {"about": "These are the structures' own B3LYP-D4 energies, with no thermal terms, above the reactants' complex. None is on the paths above.", "list": [{"between": ["the reactants' complex", "an adduct"], "is_a_saddle": true, "energy_kJ_per_mol": 5.3, "changing_bonds_ang": ["Si–O 2.28"]}, {"between": ["intermediate 2", "an adduct"], "is_a_saddle": true, "energy_kJ_per_mol": 45.8, "changing_bonds_ang": ["Si–O 2.47", "O–H 1.26", "O–H 1.16"]}, {"between": ["the products' complex", "an adduct"], "is_a_saddle": true, "energy_kJ_per_mol": 106.8, "changing_bonds_ang": ["C–Si 1.99", "C–H 1.21", "O–H 1.07", "O–H 1.48", "O–H 1.41"]}]}, "starts_in_the_search": 8175, "series": ["SiF₃ bound to an organic group, in which what changes is the group that leaves", "SiF₃–C≡CH with each etchant"], "structures_ang": {"the separate cluster": ["C 0.933 1.415 1.035", "C 0.363 0.547 0.400", "Si -0.474 -0.719 -0.526", "F -0.299 -2.152 0.132", "F -2.034 -0.447 -0.627", "F 0.070 -0.829 -2.012", "H 1.440 2.184 1.599"], "the reactants' complex": ["C -0.807 0.216 1.922", "C -0.425 -0.869 1.528", "Si 0.161 -2.469 1.003", "F 1.290 -2.440 -0.109", "F -0.988 -3.467 0.555", "F 0.853 -3.186 2.249", "O 2.341 0.698 0.175", "O -0.947 -1.313 -1.397", "O -1.287 2.717 -0.591", "O 0.353 0.924 -1.445", "H -1.147 1.180 2.270", "H 2.029 0.683 1.095", "H 2.954 1.449 0.127", "H 1.139 0.842 -0.793", "H -0.809 -1.869 -2.182", "H -1.908 -1.179 -1.346", "H -1.071 3.612 -0.900", "H -1.295 2.779 0.378", "H -0.278 1.648 -1.093", "H -0.158 0.043 -1.447"], "saddle 1": ["C 0.203 -1.609 1.425", "C -0.019 -1.014 0.386", "Si -0.347 -0.117 -1.165", "F 0.740 -0.061 -2.366", "F -1.631 0.858 -1.324", "F -1.153 -1.404 -1.874", "O 0.574 1.360 -0.407", "O 2.948 0.882 0.248", "O -3.084 -3.046 -0.599", "O -0.204 2.181 1.743", "H 0.397 -2.142 2.343", "H 0.614 2.135 -0.999", "H 1.951 1.083 -0.059", "H 0.135 1.795 0.709", "H 2.959 0.031 0.729", "H 3.513 0.775 -0.544", "H -2.447 -2.482 -1.073", "H -3.808 -3.178 -1.229", "H -0.225 1.431 2.367", "H -1.116 2.522 1.688"], "intermediate 1": ["C -1.320 -0.461 2.963", "C -0.765 0.409 2.315", "Si 0.082 1.701 1.324", "F -1.040 2.887 1.743", "F 1.281 0.528 0.817", "F 1.290 2.550 2.016", "O 0.463 0.692 -2.358", "O -0.192 -1.825 -2.001", "O -0.246 1.924 -0.314", "O 0.793 -1.914 0.360", "H -1.816 -1.225 3.541", "H 0.189 1.205 -1.474", "H 1.431 0.745 -2.462", "H 0.215 -0.286 -2.264", "H 0.363 -1.949 -0.574", "H 0.212 -2.450 -2.628", "H -0.924 2.586 -0.522", "H -1.153 -1.973 -2.056", "H 1.011 -0.945 0.558", "H 0.127 -2.198 1.017"], "saddle 2": ["C 0.340 -0.513 2.565", "C -0.316 -0.022 1.644", "Si -0.745 1.937 1.085", "F -0.103 2.463 2.475", "F -2.309 1.511 1.157", "F -1.119 3.476 0.580", "O 1.880 -0.191 -0.888", "O 0.221 1.643 -0.243", "O 0.453 -2.063 -1.871", "O -1.594 -1.390 -0.188", "H 0.915 -0.933 3.380", "H 1.348 -0.959 -1.327", "H 2.492 0.181 -1.551", "H -0.946 -0.646 0.739", "H 0.311 2.388 -0.862", "H 1.217 0.546 -0.612", "H 0.278 -1.984 -2.825", "H -0.908 -1.662 -0.851", "H 0.810 -2.958 -1.741", "H -2.224 -0.824 -0.668"], "the products' complex": ["C -0.535 -1.439 1.432", "C -1.746 -1.469 1.415", "Si -0.864 2.095 1.155", "F -0.764 3.681 1.171", "F -2.405 1.735 1.065", "F -0.339 1.636 2.579", "O 2.448 0.104 0.081", "O 0.004 1.502 -0.039", "O -0.807 -0.319 -1.761", "O 1.475 -1.544 -1.494", "H 0.541 -1.404 1.445", "H 1.721 0.761 0.139", "H -2.824 -1.497 1.404", "H 1.952 -0.866 -0.812", "H -0.354 0.840 -0.705", "H 3.211 0.579 -0.287", "H 0.550 -1.160 -1.662", "H -1.573 -0.818 -1.428", "H -1.052 -0.011 -2.651", "H 1.362 -2.405 -1.050"], "saddle 3": ["C 1.103 -1.875 -1.056", "C 0.035 -1.401 -0.711", "Si -1.590 -0.698 -0.185", "F -2.583 0.333 0.618", "F -1.923 -0.008 -1.645", "F -2.573 -1.996 -0.280", "O -0.168 1.221 0.145", "O 0.683 1.931 -2.196", "O 1.796 0.615 1.465", "O -1.021 -1.125 1.622", "H 2.044 -2.299 -1.369", "H -0.663 1.963 0.535", "H 1.630 0.709 2.422", "H 0.172 1.535 -0.763", "H 1.552 2.363 -2.183", "H 0.812 1.127 -2.727", "H 0.887 0.918 0.895", "H 1.951 -0.335 1.296", "H -0.469 -1.913 1.774", "H -1.673 -1.064 2.343"], "intermediate 2": ["C -0.768 -1.978 -1.086", "C -0.843 -0.780 -0.875", "Si -0.988 1.055 -0.546", "F -0.852 2.708 -0.428", "F -2.619 1.127 -0.865", "F -1.214 0.880 1.135", "O -0.592 1.356 -2.424", "O 1.985 -1.039 0.999", "O 0.907 1.075 -0.291", "O 0.042 -0.815 2.608", "H -0.705 -3.038 -1.273", "H 0.867 -0.997 2.003", "H 1.996 -1.854 0.469", "H -0.859 0.664 -3.056", "H 1.279 1.886 0.095", "H 2.876 -0.945 1.377", "H 1.355 0.294 0.138", "H -0.873 2.213 -2.793", "H -0.460 -1.645 2.715", "H -0.533 -0.166 2.099"], "saddle 4": ["C -2.761 0.600 0.449", "C -1.546 0.434 0.589", "Si -0.028 1.255 -0.490", "F 1.112 0.887 0.651", "F -0.962 1.516 -1.832", "F -0.330 2.751 0.151", "O 0.336 -0.405 -1.206", "O 1.288 -2.274 0.313", "O -0.292 -1.179 2.260", "O 1.412 1.943 -1.518", "H -3.823 0.763 0.314", "H -0.275 -0.771 -1.867", "H -0.958 -1.817 2.572", "H 0.725 -1.154 -0.638", "H 2.252 -2.238 0.433", "H 1.094 -3.179 0.016", "H -0.955 -0.301 1.391", "H 0.312 -1.687 1.661", "H 1.202 2.594 -2.211", "H 2.197 2.262 -1.037"]}, "run_times": ["search by a learned potential (OrbMol-v2) plus a model of solvation, 2 runs (13 to 20 atoms): 310 to 1,175 s each on 16 vCPUs (AMD EPYC, Intel Xeon).", "convergence of saddles, with the descents to their ends, by B3LYP-D4 in C-PCM water, in PySCF, 8 runs (20 atoms): 317 to 1,000 s each on 8 vCPUs (AMD EPYC, Intel Xeon).", "relaxation of the lowest candidates by B3LYP-D4 in C-PCM water, in PySCF, 5 runs (20 atoms): 271 to 424 s each on 8 vCPUs (AMD EPYC).", "vibrations by B3LYP-D4 in C-PCM water, in PySCF, 8 runs (20 atoms): 242 to 498 s each on 16 vCPUs (AMD EPYC, Intel Xeon).", "def2-TZVPD single points in PySCF, in four functionals in SMD water, and in ωB97M-V also in C-PCM and a vacuum, 14 runs (3 to 20 atoms): 18 to 685 s each on 4 vCPUs (AMD EPYC, Intel Xeon).", "search by a learned potential (OrbMol-v2) plus a model of solvation, 4 runs (3 to 7 atoms): 10 to 93 s each on 4 vCPUs (AMD EPYC).", "relaxation of the lowest candidates by B3LYP-D4 in C-PCM water, in PySCF, 5 runs (3 to 13 atoms): 16 to 107 s each on 4 vCPUs (AMD EPYC).", "vibrations by B3LYP-D4 in C-PCM water, in PySCF, 5 runs (3 to 13 atoms): 7 to 149 s each on 4 vCPUs (AMD EPYC, Intel Xeon)."]}